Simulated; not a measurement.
{"formula": "SmRhZn", "space_group": "Pnma", "property": "electric field gradients and quadrupole couplings", "method": {"name": "r²SCAN", "program": "our DFT code", "known_error": "In our tests on 74 crystals, 83 quadrupole couplings of various elements lay typically 10% from the measured ones, and within 25% four times in five, though small ones can be far off."}, "notes": ["The gradients are for atoms at rest. Vzz is the tensor's principal value of largest size. A coupling is the size of eQVzz/h, for the isotope's tabulated quadrupole moment Q (Stone, IAEA, INDC(NDS)-0833, 2021).", "In our tests on five metals of lanthanides with 4f in the core, each relaxed in both codes, our DFT code's and VASP's gradients at atoms other than the lanthanide and Pt differed by up to a quarter, and small ones and their asymmetries by more.", "Any hyperfine field from the 4f moments of Sm is left out.", "The remaining notes are on the crystal's structure and ground state.", "Sm is calculated as trivalent, with its 4f electrons held in the core, so their moment and levels are left out. Its PAW file is pslibrary's, regenerated with an added f projector that was set by agreement with VASP."], "caution": "Some of these results are doubtful; see the notes after them.", "structure": {"cell": {"a": 7.015, "b": 4.064, "c": 8.121}, "sites": [["Sm", "4c", 0.0373, 0.25, 0.1868], ["Rh", "4c", 0.2594, 0.25, 0.8803], ["Zn", "4c", 0.1373, 0.25, 0.5638]], "relaxed_in": "r²SCAN", "starting_structure": "a calculated one from the Materials Project"}, "values": {"sites": {"Sm": {"Vzz_1e21_V_per_m2": null}, "Rh": {"Vzz_1e21_V_per_m2": -8.12, "asymmetry": 0.8}, "Zn": {"Vzz_1e21_V_per_m2": -2.12, "asymmetry": 0.53, "Vzz_axis": "at 52° to its shortest bond (to Rh)", "isotope": "67Zn", "quadrupole_coupling_size_MHz": 6.25, "highest_NQR_line_MHz": 1.79}}}, "ground_state": {"method": "r²SCAN", "program": "our DFT code", "energy_above_hull_meV_per_atom": 0, "magnetic_order_without_4f_moments": "none"}, "notes_on_the_results": {"notes": ["In 10²¹ V/m², Vzz comes out as +4.68 (asymmetry 0.33) at Sm. That isn't given as a value, since the 4f electrons are frozen as a round shell, which leaves out their own gradient.", "At Rh, a coarser mesh of k-points may change the gradient by up to a quarter, or by 0.04 × 10²¹ V/m² where it is small.", "Where the asymmetry is near 1, Vzz's sign and axis say little."]}, "run_times": {"this_property": ["Our DFT code, r²SCAN single point with electric field gradients (12 atoms, 840 k-points): 24 s on 16 vCPUs (AMD EPYC).", "Our DFT code, r²SCAN single point with electric field gradients (12 atoms, 360 k-points): 38 s on 4 vCPUs (AMD EPYC).", "Together these used 8.9 vCPU-minutes."]}}